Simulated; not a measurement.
{"formula": "Sr2Rh3PdGa4", "space_group": "P-4m2", "property": "electric field gradients and quadrupole couplings", "method": {"name": "r²SCAN", "program": "our DFT code", "known_error": "In our tests on 74 crystals, 83 quadrupole couplings of various elements lay typically 10% from the measured ones, and within 25% four times in five, though small ones can be far off."}, "notes": ["The gradients are for atoms at rest. Vzz is the tensor's principal value of largest size. A coupling is the size of eQVzz/h, for the isotope's tabulated quadrupole moment Q (Stone, IAEA, INDC(NDS)-0833, 2021). A site's number counts its element's sites in the structure's order.", "The gradient at Pd is what is left of large parts that cancel. In our repeats of gradients over 0.3 × 10²¹ V/m² that passed our other checks, our DFT code's and VASP's sizes differed by over a quarter at 3 of 36 sites of Pd and 12 of 55 of Pt."], "caution": "Some of these results are doubtful; see the notes after them.", "structure": {"cell": {"a": 4.323, "c": 10.22}, "sites": [["Sr", "2g", 0, 0.5, 0.2471], ["Rh", "1a", 0, 0, 0], ["Rh", "2g", 0, 0.5, 0.6249], ["Pd", "1b", 0.5, 0.5, 0], ["Ga", "1c", 0.5, 0.5, 0.5], ["Ga", "1d", 0, 0, 0.5], ["Ga", "2g", 0, 0.5, 0.873]], "relaxed_in": "r²SCAN", "starting_structure": "a calculated one from the Alexandria database"}, "values": {"sites": {"Sr": {"Vzz_1e21_V_per_m2": -0.68, "asymmetry": 0.45, "isotope": "87Sr", "quadrupole_coupling_size_MHz": 5.0, "highest_NQR_line_MHz": 0.82}, "Rh1": {"Vzz_1e21_V_per_m2": 4.19, "asymmetry": 0.0}, "Rh2": {"Vzz_1e21_V_per_m2": -4.29, "asymmetry": 0.07}, "Pd": {"Vzz_1e21_V_per_m2": 9.61, "asymmetry": 0.0, "isotope": "105Pd", "quadrupole_coupling_size_MHz": 153, "highest_NQR_line_MHz": 46.0}, "Ga1": {"Vzz_1e21_V_per_m2": 0.04}, "Ga2": {"Vzz_1e21_V_per_m2": 0.18, "asymmetry": 0.0, "Vzz_axis": "along c", "isotope": "69Ga", "quadrupole_coupling_size_MHz": 0.731, "highest_NQR_line_MHz": 0.365}, "Ga3": {"Vzz_1e21_V_per_m2": -5.44, "asymmetry": 0.68, "Vzz_axis": "along c (towards a neighbouring Rh)", "isotope": "69Ga", "quadrupole_coupling_size_MHz": 22.5, "highest_NQR_line_MHz": 12.1}}}, "ground_state": {"method": "r²SCAN", "program": "our DFT code", "energy_above_hull_meV_per_atom": 33, "magnetic_order": "none"}, "notes_on_the_results": {"notes": ["At Ga1, a coarser mesh of k-points changes the gradient by 63%.", "At Ga2, a coarser mesh of k-points changes the gradient by 15%.", "By Löwdin's projections, Ga1's p orbital along the axis of Vzz holds 0.70 electrons, and the two across it 0.65 each on average; Ga2's p orbital along the axis of Vzz holds 0.69 electrons, and the two across it 0.65 each on average; Ga3's p orbital along the axis of Vzz holds 0.80 electrons, and the two across it 0.69 each on average. These counts move charge from anions to cations, so they compare only between sites with like neighbours, and to about 0.03 electron. In our tests an imbalance of under 0.2 electron followed the gradient poorly.", "At Sr, Rh1, Rh2 and Pd, a coarser mesh of k-points may change the gradient by up to a quarter, or by 0.04 × 10²¹ V/m² where it is small.", "At Ga1 the asymmetry comes out as 0.00, with Vzz along c, and 69Ga's coupling and highest NQR line as 0.158 and 0.079 MHz. Only Vzz is given as a value, and it shows only that the gradient is near zero, since in a metal so small a one may be mostly the k-mesh's noise."]}, "run_times": {"this_property": ["Our DFT code, r²SCAN single point with electric field gradients (10 atoms, 2,048 k-points): 29 s on 16 vCPUs (AMD EPYC).", "Our DFT code, r²SCAN single point with electric field gradients (10 atoms, 968 k-points): 44 s on 4 vCPUs (AMD EPYC).", "Our DFT code, r²SCAN single point (10 atoms, 486 k-points): 38 s on 4 vCPUs (AMD EPYC).", "Together these used 13 vCPU-minutes."]}}